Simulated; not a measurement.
{"formula": "CrCo2Pd6", "space_group": "Fmmm", "property": "Bader charges", "method": {"name": "r²SCAN, with Bader's analysis of the density", "program": "our DFT code", "known_error": "In our tests on over 100 crystals, our DFT code's and VASP's mean charges of an element differed by 0.01 e in the median, and by about 0.3 e at most, in perchlorates, where our DFT code's match a calculation with all the electrons."}, "notes": ["A Bader charge is not an oxidation state: in a salt it's usually smaller, and in an alloy it also counts how the atoms share the space.", "Our own script averages the atoms' charges, and gives any maximum of the density on a bond between two like atoms of a non-metal or metalloid to those atoms.", "Electrons between the atoms, as in an electride, count as an atom's unless the density has a maximum there.", "The remaining notes are on the crystal's structure and ground state.", "r²SCAN puts the magnetic metals Cr, Fe and Co too low in energy beside many of their compounds, so one that has been made can seem unstable, most of all where that element is among its competing phases.", "r²SCAN can give a metal moments that are too large, or that the real one lacks, and can choose the wrong order."], "values": {"mean_charges_e": {"Cr": 1.01, "Co": 0.44, "Pd": -0.32}, "mean_basin_volumes_Å3": {"Cr": 10.2, "Co": 11.0, "Pd": 15.8}}, "structure": {"cell": {"a": 3.872, "b": 11.254, "c": 11.66}, "sites": [["Cr", "4a", 0, 0, 0], ["Co", "8i", 0, 0, 0.3305], ["Pd", "8h", 0, 0.3411, 0], ["Pd", "16m", 0, 0.1581, 0.1675]], "relaxed_in": "r²SCAN", "starting_structure": "a calculated one from the Alexandria database"}, "ground_state": {"method": "r²SCAN", "program": "our DFT code", "energy_above_hull_meV_per_atom": 16, "magnetic_order": "ferrimagnetic"}, "run_times": {"this_property": ["Our DFT code, r²SCAN single point with Bader charges (9 atoms, 648 k-points, spin-polarised): 55 s on 16 vCPUs (AMD EPYC)."]}}